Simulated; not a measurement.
{"formula": "Nd3Pd6Sb5", "space_group": "Pmmn", "property": "relaxed structure and formation energy", "method": {"name": "r²SCAN", "program": "our DFT code", "known_error": "On compounds of trivalent lanthanides with 4f in the core in our tests, it missed measured volumes by 1.5% and five formation enthalpies by 0.1 eV per atom on average. Its competing phases and elements may have used any of our builds. Put on one zero, their energies agreed within 0.13 meV per atom in nine of ten, but about one magnetic run in fifty ended in another state."}, "notes": ["A learned potential took the relaxation's first steps, and DFT finished it. No distortion of lower symmetry was looked for, except any that an order of spins or orbitals brings, so the crystal may be unstable against one.", "The values with spin–orbit coupling rest on a further run, with no atom moved. All the others leave it out. The coupling's change in the states at the Fermi level is from a coarse mesh of k-points, which in our tests left it up to 0.06 per eV per atom off.", "The hull is built from a list of measured and predicted phases of these elements, in the same method. Most of those were relaxed by a learned potential and then loosely by DFT, which in a few left the potential's cell as it was.", "The states at the Fermi level are averaged over about 0.1 eV.", "A label such as Nd1 counts that element's sites, in the structure's order.", "The formation energy is relative to double hcp Nd, fcc Pd (ferromagnetic in r²SCAN, unlike the real metal; the moments lower that metal by about 10 meV per Pd atom) and rhombohedral Sb.", "Our list of phases has no other structure of this formula, so none was compared.", "Nd is calculated as trivalent, with its 4f electrons held in the core, so their moment and levels are left out. Its PAW file is pslibrary's, regenerated with an added f projector that was set by agreement with VASP.", "Holding 4f in the core leaves false steps in formation energy from one lanthanide to the next. The energy above the hull mostly cancels these steps. A frozen 4f shell overstates the lanthanides' contraction.", "Its values with spin–orbit coupling are our DFT code's without it, plus the changes that VASP finds in r²SCAN, since our DFT code can't add it with our PAW files that hold 4f electrons in the core."], "structure": {"origin_choice": 2, "cell": {"a": 4.447, "b": 13.443, "c": 10.211}, "sites": [["Nd", "2a", 0.25, 0.25, 0.2434], ["Nd", "4e", 0.25, 0.5765, 0.2462], ["Pd", "2b", 0.25, 0.75, 0.0138], ["Pd", "2b", 0.25, 0.75, 0.4776], ["Pd", "4e", 0.25, 0.0876, 0.9931], ["Pd", "4e", 0.25, 0.5681, 0.606], ["Sb", "2a", 0.25, 0.25, 0.8359], ["Sb", "4e", 0.25, 0.1229, 0.5218], ["Sb", "4e", 0.25, 0.5865, 0.8612]], "relaxed_in": "r²SCAN", "before_relaxation": {"source": "a calculated one from the Materials Project", "space_group": "Pmmn", "origin_choice": 2, "cell": {"a": 4.449, "b": 13.465, "c": 10.2}, "sites": [["Nd", "2a", 0.25, 0.25, 0.2425], ["Nd", "4e", 0.25, 0.5761, 0.2468], ["Pd", "2b", 0.25, 0.75, 0.0143], ["Pd", "2b", 0.25, 0.75, 0.4767], ["Pd", "4e", 0.25, 0.089, 0.9922], ["Pd", "4e", 0.25, 0.5687, 0.6073], ["Sb", "2a", 0.25, 0.25, 0.8347], ["Sb", "4e", 0.25, 0.1221, 0.521], ["Sb", "4e", 0.25, 0.5861, 0.8626]]}}, "values": {"formation_energy_eV_per_atom": -0.954, "energy_above_hull_meV_per_atom": 0, "band_gap_eV": 0.0, "states_at_fermi_level_per_eV_per_atom": 0.42, "unenhanced_sommerfeld_coefficient_mJ_per_K2_per_mol_of_atoms": 0.98, "density_g_per_cm3": 9.14, "volume_Å3_per_atom": 21.8, "magnetic_order_without_4f_moments": "none", "formation_energy_with_spin_orbit_eV_per_atom": -0.946, "band_gap_with_spin_orbit_eV": 0.0, "states_at_fermi_level_with_spin_orbit_per_eV_per_atom": 0.42, "dimensions_of_bonding": 3, "is_polar": false, "nearest_neighbours_Å": {"Pd–Sb": 2.62, "Pd–Pd": 2.77, "Nd–Sb": 3.3, "Nd–Pd": 3.31}, "neighbours": {"Nd1": "6 Sb (4 at 3.30 and 2 at 3.32 Å) and 10 Pd at 3.36 to 3.65 Å", "Nd2": "8 Pd at 3.31 to 3.67 Å and 6 Sb (4 at 3.31 and 2 at 3.33 Å) [2 more Sb at 3.89 to 3.93 Å]", "Pd1 and Pd3": "4 Sb at 2.68 to 2.71 Å, 4 Pd at 3.12 to 3.24 Å and 4 Nd at 3.31 to 3.44 Å", "Pd2": "2 Pd at 2.77 Å, 4 Sb at 2.80 Å and 4 Nd (2 at 3.32 and 2 at 3.61 Å)", "Pd4": "4 Sb (1 at 2.62, 2 at 2.68 and 1 at 2.71 Å), 1 Pd at 2.77 Å and 5 Nd (2 at 3.32, 2 at 3.65 and 1 at 3.67 Å) [2 more Pd at 3.60 Å]", "Sb1": "4 Pd (2 at 2.70 and 2 at 2.71 Å) and 4 Nd at 3.33 Å", "Sb2": "5 Pd (2 at 2.68, 1 at 2.71 and 2 at 2.80 Å) and 3 Nd (2 at 3.31 and 1 at 3.32 Å) [1 more Nd at 3.89 Å]", "Sb3": "5 Pd at 2.62 to 2.70 Å and 4 Nd (2 at 3.30 and 2 at 3.31 Å) [1 more Nd at 3.93 Å]"}, "shortest_distances_of_other_pairs_Å": {"Sb–Sb": 3.42}, "lowest_mixture_of_other_formulas": [{"formula": "NdPd3Sb2", "space_group": "C2/m", "share_of_atoms": 0.429, "formation_energy_eV_per_atom": -0.839, "structure_is_from": "Alexandria"}, {"formula": "NdPdSb", "space_group": "F-43m", "share_of_atoms": 0.429, "formation_energy_eV_per_atom": -1.23, "structure_is_by_analogy": true}, {"formula": "PdSb", "space_group": "P6_3/mmc", "share_of_atoms": 0.143, "formation_energy_eV_per_atom": -0.429, "structure_is_from": "the Materials Project"}], "energy_above_that_mixture_meV_per_atom": -7}, "notes_on_the_results": {"notes": ["The relaxed crystal is itself among the listed phases, one from the Materials Project, and the Materials Project or the COD lists a sample in its space group.", "No lower state came from starting with parallel spins."]}, "run_times": {"relaxation_and_ground_state": ["The learned potential PET-OMat, first guess at the structure, which DFT may not use (28 atoms): 12 s on 4 vCPUs (Intel Xeon).", "Our DFT code, r²SCAN single point (28 atoms, 16 k-points, spin-polarised): 26 s on 4 vCPUs (AMD EPYC).", "Our DFT code, r²SCAN single point, 4 runs (28 atoms): from 13 s (60 k-points, light settings) to 42 s (144 k-points) on 16 vCPUs, summing to 1.9 min.", "Our DFT code, r²SCAN relaxation (28 atoms, 72 k-points, 6 steps): 47 s on 16 vCPUs (Intel Xeon).", "Our DFT code, r²SCAN single point with band energies (28 atoms, 84 k-points, bands at 102 k-points): 55 s on 16 vCPUs (Intel Xeon)."]}}